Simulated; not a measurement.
{"formula": "Cu9Ga4", "space_group": "P-43m", "property": "dilute substitutional solute", "of": {"solute": "Si"}, "method": {"name": "r²SCAN supercell, relaxed in a fixed cell and corrected for its strain", "program": "dft", "known_error": "In pure non-magnetic metals, plain r²SCAN missed 22 measured heats of solution by 0.13 eV on average and up to 0.5, 32 changes of volume by 0.6 Å³ and up to 3.8, with transition metals' the worst, and 18 bindings with a vacancy by 0.07 eV and up to 0.2, and all three heats at saturation were 0.3 to 0.7 eV too high; no compound was checked."}, "notes": ["An element's sites are numbered in the order in which the structure lists them."], "values": {"replaces": "Cu", "site": ["Cu", "4e", 0.1047, 0.1047, 0.1047], "heat_of_solution_from_its_element_eV": -0.13, "chemical_potential_of_the_replaced_atom_for_that_heat_from_its_element_eV": -0.11, "heat_of_solution_at_saturation_eV": -0.13, "change_of_volume_Å3_per_solute_atom": 1.1}, "structure": {"cell": {"a": 8.651}, "sites": [["Cu", "4e", 0.1047, 0.1047, 0.1047], ["Cu", "4e", 0.33, 0.33, 0.33], ["Cu", "4e", 0.826, 0.826, 0.826], ["Cu", "6f", 0.3554, 0, 0], ["Cu", "6g", 0.1444, 0.5, 0.5], ["Cu", "12i", 0.183, 0.183, 0.5299], ["Ga", "4e", 0.6227, 0.6227, 0.6227], ["Ga", "12i", 0.3091, 0.3091, 0.0343]], "relaxed_in": "r²SCAN", "starting_structure": "a calculated one from the Materials Project"}, "ground_state": {"method": "r²SCAN", "program": "dft", "energy_above_hull_meV_per_atom": 0, "magnetic_order": "none"}, "notes_on_the_results": {"notes": ["One atom of Si took the place of one of Cu or Ga in a supercell of 104 atoms that repeats every 12.2 Å, and the atoms were relaxed in the fixed cell. Each of eight unlike sites was calculated.", "Its heat of solution on Cu1 is −0.13 eV, counted from Si (space group Fd-3m), so dissolving it gives off heat. That is for the growth of the host that favours the solute most, with a chemical potential, counted from the element at 0 K, of −0.11 eV for Cu, in equilibrium with solid Cu₁₀Ga₇ (structure by analogy). The heat would be 0.05 eV on Ga2, 0.10 eV on Ga1, 0.27 eV on Cu4, 0.65 eV on Cu3, 0.88 eV on Cu6, 1.37 eV on Cu5 and 1.42 eV on Cu2, in the growth that favours each. So those differences needn't be site preferences. The Si prefers the site of Cu1 to that of Ga2 by 0.31 eV where the host is grown poorest in Cu, and the site of Cu1 to that of Ga2 by 0.11 eV where it is poorest in Ga. None of the compounds of Si that were calculated would form first in that growth, so the heat at saturation is the same. With little or no cost even then, it may dissolve far beyond the dilute limit, or form a compound that isn't listed.", "With the Si on Cu1, relaxing moves the nearest atoms: 9 Cu by between 0.08 Å inwards and 0.09 Å outwards; 3 Ga by 0.05 Å outwards. The Si ends 0.30 Å off the site, and as nearest neighbours has 9 Cu at 2.41 to 2.49 Å and 3 Ga at 2.83 Å. By the cell's stress and the host's bulk modulus, each atom of Si would swell the crystal by 1.1 Å³, or 9% of a mean atom's volume. This state has no moments, and no run started with one on the solute.", "On Ga2 the Si would change the volume by −1.9 Å³, and has 11 Cu at 2.39 to 2.92 Å. On Ga1 it would change the volume by −1.8 Å³, and has 9 Cu at 2.46 to 2.52 Å and 3 Ga at 2.92 Å. On Cu4 it would change the volume by +1.3 Å³, and has 9 Cu at 2.41 to 2.65 Å and 4 Ga at 2.90 Å. On Cu3 it would change the volume by +1.7 Å³, and has 9 Cu at 2.42 to 2.57 Å and 3 Ga at 2.58 Å.", "No site between the atoms was calculated. Each cell was relaxed again after the Si had been pushed 0.3 Å off its place, so that no symmetry could hold it. That gained no more than 0.02 eV. A lower form may still have been missed. Zero-point motion and the entropy of vibrations are left out."]}, "run_times": {"this_property": ["Choice of a supercell: 3 s on 16 vCPUs (Intel Xeon).", "r²SCAN single point, 19 runs: from 81 s (52 atoms, 250 k-points) to 14 min (104 atoms, 5×5×5 k-mesh) on 16 vCPUs (Intel Xeon), summing to 94 min.", "r²SCAN relaxation in a fixed cell, 24 runs (104 atoms, 16 k-points): from 63 s (5 steps) to 8.7 min (6 steps) on 16 vCPUs, summing to 78 min.", "Together these used 46 vCPU-hours.", "Its runs, timed or not, include those on the perfect crystal, but not any shared ones behind its elements' energies and its competing phases."]}}